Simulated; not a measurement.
{"property": "XPS core-level shifts at a defect", "host": "In₀.₅Ga₀.₅As, with In and Ga in alternate (001) planes (the real alloy is mostly random)", "formula": "InGaAs2", "space_group": "P-4m2", "defect": "Be on a site of Ga next to S on a site of As", "symbol": "Be_Ga–S_As(0)", "charge": 0, "series": ["Core-level shifts of Be in In₀.₅Ga₀.₅As, with In and Ga in alternate (001) planes (the real alloy is mostly random)", "Core-level shifts of S in In₀.₅Ga₀.₅As, with In and Ga in alternate (001) planes (the real alloy is mostly random)", "Core-level shifts of the host's atoms around a guest on a site of Ga next to S on a site of As in In₀.₅Ga₀.₅As, with In and Ga in alternate (001) planes (the real alloy is mostly random)"], "method": "Every value is calculated by DFT, and not measured, in the plane-wave PAW program VASP 6.6.1. The cell has 216 sites, on a lattice from r²SCAN in our DFT code, with one mean-value k-point, a cutoff of 410 eV, a finer grid for the density than usual and the PAW files As_GW, Be_GW, Ga_GW, In and S_GW. The In that gets a hole has In_d instead, whose d shell is in the valence, both with the hole and without, but not in the relaxation or the table of atoms. The start is the lowest state of this charge in an earlier search of many sites, shapes and spins, in r²SCAN and HSE06. Its relaxation is in the meta-GGA r²SCAN, as a closed shell. That state's bonds, charges and core levels are used to choose at most three atoms, within 5.5 Å of the defect. On that structure, r²SCAN, the screened hybrid HSE06 and the GGA PBEsol give each one's binding energy as the difference of two total energies (ΔSCF), without and with a whole core hole. Its electron leaves the cell, the valence electrons relax, and the atoms and the other core electrons are held. The hole has no spin, and there is no spin–orbit coupling. Such an energy holds a constant of the PAW file, so only its shift is given, from a reference in the same supercell. Our own code aligns each cell with the perfect one by its far atoms' core levels, and takes out the potential of a charged defect's images, as Kumagai and Oba's point charges (Phys. Rev. B 89, 195205) in the crystal's calculated static permittivity. Bader charges are from critic2, with the smooth valence density summed in the whole density's basins, so they can differ from all-electron ones. The warm-ups start from neutral atoms' density, which in a charged cell draws a harmless warning from VASP's mixer (BRMIX).", "definitions": "A positive shift is to a higher binding energy. It's that between two peaks of one sample, with one Fermi level, in the limit of few defects. A defect that moves the Fermi level also moves all the peaks together, which isn't counted. A charged defect's own potential is counted, with no screening by free carriers or by a nearby defect of the other sign. The initial-state part is from the Kohn–Sham core level in the ground state, and the screening part is the rest, which is negative where the electrons screen the hole better than at the reference. The final state is the one that an SCF with a closed shell reached, and there are no satellites, widths or intensities. Few atoms lie beside a dilute defect, so a shift doesn't show that its peak could be seen. A small v is a vacancy.", "lab_check": "This method missed its lab check, whose mark was a mean miss of 25%. On 36 shifts of a host's atom with one or two known bonds changed, r²SCAN's mean miss was 0.63 eV, or 56% of the measured shifts' mean size (59% in HSE06 and 52% in PBEsol). Of the 34 that were measured at 0.3 eV or more, it gave 33 the right sign and 1 almost no shift, but it gave the smaller shift of Si–H in silicon the wrong sign. All are lines of O, C, Si, Ge or As, so no metal's line was checked, and none was measured at a lone defect in a bulk crystal. They are of the same bond at a surface, at an interface or in a film, where its strain, screening and charge differ. Our shift was too large in 13 of the 14 where our defect was charged (mostly O–H), and too small in 15 of the 22 where it was neutral. On 6 shifts between two forms of a guest, mostly in heavily doped or implanted samples, r²SCAN's mean miss was 2.55 eV (89%), with every sign right. Most of that miss is from two shifts in SiO₂ between forms of opposite charge, which it made about 2.5 times too large.", "known_error": "In our tests in r²SCAN, a cell about twice as large moved 35 shifts at 16 charged defects by a mean 0.02 eV (1.5% of their mean size) and at most 0.08, and 12 shifts at 6 neutral ones by a mean 0.04 eV (6%) and at most 0.15, at a deep defect in silicon. A cutoff of 600 eV with harder PAW files for the light elements moved 20 shifts by a mean 0.01 eV (0.7%). Like atoms' core levels in the perfect cells differ by up to 0.04 eV, and mostly by under 0.01, so a shift of under 0.1 eV means little. Searching 61 defects again, with three times the random moves, found a lower state at 7 of their 183 stable charges (4%).", "notes": ["With one k-point, atoms that should be alike beside a deep defect in silicon can differ in their places and shifts, and the most shifted of them is the one given. This host's narrow gap probably gives it the same error.", "For Be 1s, r²SCAN's initial-state shifts are rough, and so are its screening parts. The whole shifts aren't affected.", "In our tests on a few gas molecules, the frozen core of this PAW file for S made S 2p shifts about 6% larger than all-electron ΔSCF's in PySCF."], "lines": [{"line": "Be 1s", "atom": "Be1", "which": "the defect's own Be", "neighbours_in_r²SCAN": "1 S at 2.31 Å and 3 As at 2.31 to 2.32 Å", "Bader_charge_in_r²SCAN_e": 1.56, "against": "the line of Be_Ga(-1) in the same crystal", "shift_eV": {"r²SCAN": 0.77, "HSE06": 0.79, "PBEsol": 0.72}, "agreement_between_methods": "The three methods agree on the sign. They span 0.07 eV, or 9% of their mean size.", "alignment_and_images_included_in_r²SCAN_eV": 0.15, "reference_sites_in_r²SCAN": [{"neighbours": "4 As at 2.32 Å", "Bader_charge_e": 1.54}]}, {"line": "S 2p", "atom": "S2", "which": "the defect's own S", "neighbours_in_r²SCAN": "1 Be at 2.31 Å, 1 Ga at 2.51 Å and 2 In at 2.64 Å", "Bader_charge_in_r²SCAN_e": -1.03, "against": "the line of S_As(+1) in the same crystal", "shift_eV": {"r²SCAN": -0.24, "HSE06": -0.25, "PBEsol": -0.21}, "agreement_between_methods": "The three methods agree on the sign. They span 0.04 eV, or 17% of their mean size.", "parts_in_r²SCAN_eV": {"initial_state": -0.32, "screening": 0.08}, "alignment_and_images_included_in_r²SCAN_eV": -0.18, "reference_sites_in_r²SCAN": [{"neighbours": "2 Ga at 2.52 Å and 2 In at 2.65 to 2.66 Å", "Bader_charge_e": -0.88}]}, {"line": "In 3d", "atom": "In8", "which": "the In whose bonds the defect changes most, or one of several such, which is on or near a site of its own, 2.6 Å from the nearest part of the defect", "neighbours_in_r²SCAN": "3 As at 2.61 to 2.63 Å and 1 S at 2.64 Å", "Bader_charge_in_r²SCAN_e": 0.79, "against": "the line of In in the perfect crystal", "shift_eV": {"r²SCAN": 0.37, "HSE06": 0.38, "PBEsol": 0.32}, "agreement_between_methods": "The three methods agree on the sign. They span 0.06 eV, or 17% of their mean size.", "parts_in_r²SCAN_eV": {"initial_state": 0.3, "screening": 0.07}, "alignment_and_images_included_in_r²SCAN_eV": -0.03, "reference_sites_in_r²SCAN": [{"neighbours": "4 As at 2.63 Å", "Bader_charge_e": 0.71}]}], "structure_in_r²SCAN": {"shape": "One Be lies on a 4-fold site of Ga, with 1 S at 2.31 Å and 3 As at 2.31 to 2.32 Å. One S lies on a 4-fold site of As, with 1 Be at 2.31 Å, 1 Ga at 2.51 Å and 2 In at 2.64 Å. Those two atoms are 2.31 Å apart.", "largest_force_eV_per_Å": 0.03, "triplet_above_the_closed_shell_at_this_structure_and_k_point_eV": 1.18, "references": {"Be_Ga(-1)": "One Be lies on a 4-fold site of Ga, with 4 As at 2.32 Å.", "S_As(+1)": "One S lies on a 4-fold site of As, with 2 Ga at 2.52 Å and 2 In at 2.65 to 2.66 Å."}, "primitive_cell_Å": ["4.1530 0.0000 0.0000", "0.0000 4.1530 0.0000", "0.0000 0.0000 5.9224"], "supercell_matrix": [[3, -3, 0], [3, 3, 0], [0, 0, 3]], "nearest_image_Å": 17.6}, "run_times": ["r²SCAN relaxation in VASP, with core levels and a triplet's single point, 3 runs (216 atoms): 878 to 1,845 s each on 16 vCPUs (AMD EPYC, Intel Xeon).", "r²SCAN relaxation of the perfect cell in VASP, with core levels (216 atoms): 1,506 s on 16 vCPUs (AMD EPYC).", "r²SCAN single point in VASP, and its Bader charges in critic2, 4 runs (216 atoms): 931 to 1,567 s each on 16 vCPUs (AMD EPYC, Intel Xeon).", "r²SCAN single points without a core hole and with each, in VASP, from a semilocal warm-up, 6 runs (216 atoms): 1,099 to 3,364 s each on 16 vCPUs (AMD EPYC).", "HSE06 single point without a core hole, in VASP, from a semilocal warm-up, 6 runs (216 atoms): 2,045 to 3,449 s each on 16 vCPUs (AMD EPYC).", "HSE06 single point with a core hole, in VASP, from a semilocal warm-up, 7 runs (216 atoms): 2,270 to 3,336 s each on 16 vCPUs (AMD EPYC, Intel Xeon).", "PBEsol single points without a core hole and with each, in VASP, from a semilocal warm-up, 6 runs (216 atoms): 519 to 1,661 s each on 16 vCPUs (AMD EPYC, Intel Xeon).", "PBEsol single point without a core hole, in VASP, from a semilocal warm-up (216 atoms): 262 s on 16 vCPUs (AMD EPYC)."]}